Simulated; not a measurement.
{"formula": "LiGaSe2", "space_group": "Pna2_1", "property": "relaxed structure and ground state", "method": {"name": "PBE", "program": "VASP 6.6.1", "in_general": "The crystal is relaxed with density functional theory in VASP, a plane-wave PAW code, using PBE, a GGA functional, with spin. DFT starts from a learned potential's guess (PET-MAD or PET-OMat) where that lies near the starting structure, and from the starting structure too where the guess goes far. A few collinear magnetic orders are tried wherever a moment survives, and the relaxation keeps the starting symmetry unless such an order lowers it. All this is at 0 K, for perfectly ordered crystals, without zero-point energy, spin–orbit coupling, a Hubbard U or long-range dispersion forces. VASP gives the energies, forces and stresses, and our own optimiser moves the atoms and the cell, with the stress corrected for the finite cutoff."}, "structure": {"cell": {"a": 6.958, "b": 8.343, "c": 6.658}, "sites": [["Li", "4a", 0.0888, 0.1222, 0], ["Ga", "4a", 0.0735, 0.6262, 0.0027], ["Se", "4a", 0.067, 0.6194, 0.3709], ["Se", "4a", 0.0927, 0.1333, 0.3859]], "relaxed_in": "PBE", "starting_structure": "a measured one from the Crystallography Open Database", "before_relaxation": {"space_group": "Pna2_1", "cell": {"a": 6.832, "b": 8.237, "c": 6.535}, "sites": [["Li", "4a", 0.09, 0.122, 0], ["Ga", "4a", 0.073, 0.6259, 0.0049], ["Se", "4a", 0.0661, 0.6186, 0.3727], ["Se", "4a", 0.0936, 0.1348, 0.3884]]}}, "values": {"volume_Å3_per_atom": 24.16, "density_g_per_cm3": 4.03, "formation_energy_eV_per_atom": -0.913, "band_gap_eV": 2.05, "least_direct_gap_eV": 2.05, "magnetic_order": "none"}, "measured": ["Measured at an unlisted temperature: a = 6.832 Å, b = 8.237 Å and c = 6.535 Å (Isaenko et al., Crystal Research and Technology 38, 379, 2003; COD 1531591). The relaxed volume is 5.1% larger. In the measured cell, the relaxed fractional coordinates put every atom within 0.02 Å of its measured place."], "notes_on_the_results": {"notes": ["Relaxed LiGaSe₂: space group Pna2_1, 16 atoms in the primitive cell, 24.16 Å³ per atom, 4.03 g/cm³", "Neighbours: Li has 4 Se at 2.54 to 2.59 Å [LiSe₄ tetrahedron]. Ga has 4 Se (1 at 2.43, 1 at 2.44 and 2 at 2.45 Å) [GaSe₄ tetrahedron, angles 107 to 113°]. Se1 has 2 Ga at 2.43 and 2.45 Å and 2 Li at 2.54 and 2.56 Å. Se2 has 2 Ga at 2.44 and 2.45 Å and 2 Li at 2.57 and 2.59 Å. The shortest Li–Ga distance is 3.96 Å.", "Formation energy: −0.913 eV per atom, from bcc Li (space group Im-3m), α-Ga (space group Cmce) and trigonal Se (space group P3_121).", "Magnetism: no moments survive from a start with parallel spins.", "Band gap (PBE): 2.05 eV, direct, at Γ."]}, "run_times": {"this_calculation": ["VASP, PBE single point, 2 runs (16 atoms): 34 s (54 k-points) and 35 s (3×3×3 k-mesh, spin-polarised, light settings) on 32 vCPUs (AMD EPYC).", "The learned potential PET-OMat, finite-difference Hessian to precondition DFT's relaxation (16 atoms): 8 s on 4 vCPUs (AMD EPYC).", "VASP, PBE relaxation (16 atoms, 3×3×3 k-mesh, 3 steps): 51 s on 32 vCPUs (AMD EPYC).", "VASP, PBE single point with band energies (16 atoms, 36 k-points, bands at 70 k-points): 72 s on 32 vCPUs (AMD EPYC).", "Together these used 1.7 vCPU-hours."]}}